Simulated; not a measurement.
{"formula": "Sr2ScCrAsO3", "space_group": "P4/nmm", "property": "band gap", "method": {"name": "HSE06, without phonons or spin–orbit coupling", "program": "dft", "known_error": "In our tests HSE06 left no gap in two magnets that are measured to have one of about 1 eV or more."}, "notes": ["The calculation keeps the crystal's symmetry, so it could miss a gap that needs orbitals or charges to order, or atoms to pair.", "The remaining notes are on the crystal's structure and ground state.", "Without a U, r²SCAN can turn an insulating oxide or halide with moments into a metal.", "r²SCAN can give a metal moments that are too large, or that the real one lacks, and can choose the wrong order."], "structure": {"origin_choice": 2, "cell": {"a": 4.063, "c": 16.153}, "sites": [["Sr", "2c", 0.25, 0.25, 0.1967], ["Sr", "2c", 0.25, 0.25, 0.4162], ["Sc", "2c", 0.25, 0.25, 0.6873], ["Cr", "2a", 0.75, 0.25, 0], ["As", "2c", 0.25, 0.25, 0.9049], ["O", "2c", 0.25, 0.25, 0.565], ["O", "4f", 0.75, 0.25, 0.2927]], "relaxed_in": "r²SCAN", "starting_structure": "a calculated one from the Open Quantum Materials Database"}, "values": {"band_gap_eV": 0.0}, "ground_state": {"method": "r²SCAN", "program": "dft", "energy_above_hull_meV_per_atom": 0, "band_gap_eV": 0.0, "magnetic_order": "antiferromagnetic"}, "run_times": {"this_property": ["HSE06 single point with band energies (16 atoms, 98 k-points, bands at 2 k-points, spin-polarised): 10 min on 16 vCPUs (AMD EPYC).", "PBEsol+U single point, 2 runs (16 atoms, 16 k-points, spin-polarised): 19 to 23 s each on 4 vCPUs (AMD EPYC).", "PBEsol+U search for the lowest filling of the orbitals (16 atoms, 16 k-points, spin-polarised, light settings): 41 s on 4 vCPUs (AMD EPYC).", "HSE06 single point (16 atoms, 98 k-points, spin-polarised): 9.4 min on 16 vCPUs (AMD EPYC).", "Together these used 5.3 vCPU-hours."]}}